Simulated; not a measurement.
{"formula": "Sc2CrAuC", "space_group": "P4/mmm", "property": "Bader charges", "method": {"name": "r²SCAN, with Bader's analysis of the density", "program": "our DFT code", "known_error": "In our tests on over 100 crystals, our DFT code's and VASP's mean charges of an element differed by 0.01 e in the median, and by about 0.3 e at most, in perchlorates, where our DFT code's match a calculation with all the electrons."}, "notes": ["A Bader charge is not an oxidation state: in a salt it's usually smaller, and in an alloy it also counts how the atoms share the space.", "Our own script averages the atoms' charges, and gives any maximum of the density on a bond between two like atoms of a non-metal or metalloid to those atoms.", "Electrons between the atoms, as in an electride, count as an atom's unless the density has a maximum there.", "The values leave out spin–orbit coupling.", "The remaining notes are on the crystal's structure and ground state.", "r²SCAN puts the magnetic metals Cr, Fe and Co too low in energy beside many of their compounds, so one that has been made can seem unstable, most of all where that element is among its competing phases.", "r²SCAN can give a metal moments that are too large, or that the real one lacks, and can choose the wrong order."], "structure": {"cell": {"a": 4.574, "c": 3.855}, "sites": [["Sc", "2e", 0, 0.5, 0.5], ["Cr", "1a", 0, 0, 0], ["Au", "1c", 0.5, 0.5, 0], ["C", "1b", 0, 0, 0.5]], "relaxed_in": "r²SCAN", "starting_structure": "a calculated one from the Alexandria database"}, "values": {"mean_charges_e": {"Sc": 1.68, "Cr": 0.69, "Au": -1.98, "C": -2.07}, "mean_basin_volumes_Å3": {"Sc": 10.6, "Cr": 13.7, "Au": 31.4, "C": 14.4}}, "ground_state": {"method": "r²SCAN", "program": "our DFT code", "energy_above_hull_meV_per_atom": 21, "magnetic_order": "ferromagnetic"}, "run_times": {"this_property": ["Our DFT code, r²SCAN single point with Bader charges (5 atoms, 1,134 k-points, spin-polarised): 67 s on 4 vCPUs (Intel Xeon)."]}}